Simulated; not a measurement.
{"formula": "Pd3In2S2", "space_group": "R-3m", "property": "electric field gradients and quadrupole couplings", "method": {"name": "r²SCAN", "program": "dft", "known_error": "In our tests on 74 crystals, 83 quadrupole couplings of various elements lay typically 10% from the measured ones, and within 25% four times in five, though small ones can be far off."}, "notes": ["The gradients are for atoms at rest. Vzz is the tensor's principal value of largest size. A coupling is the size of eQVzz/h, for the isotope's tabulated quadrupole moment Q (Stone, IAEA, INDC(NDS)-0833, 2021). A site's number counts its element's sites in the structure's order.", "Spin–orbit coupling is left out, which can move the gradients at and beside In. In our tests it moved some heavy elements' by next to nothing, and Bi's in Bi₂Se₃ by over half."], "caution": "Some of these results are doubtful; see the notes after them.", "values": {"sites": {"Pd": {"Vzz_1e21_V_per_m2": null}, "In1": {"Vzz_1e21_V_per_m2": -22.8, "asymmetry": 0.0, "Vzz_axis": "along c", "isotope": "115In", "quadrupole_coupling_size_MHz": 425, "highest_NQR_line_MHz": 70.9}, "In2": {"Vzz_1e21_V_per_m2": 15.0, "asymmetry": 0.0, "Vzz_axis": "along c (towards a neighbouring S)", "isotope": "115In", "quadrupole_coupling_size_MHz": 281, "highest_NQR_line_MHz": 46.8}, "S": {"Vzz_1e21_V_per_m2": 0.48, "asymmetry": 0.0, "isotope": "33S", "quadrupole_coupling_size_MHz": 0.804, "highest_NQR_line_MHz": 0.402}}}, "structure": {"cell": {"a": 5.803, "c": 13.659}, "sites": [["Pd", "9d", 0.5, 0, 0.5], ["In", "3a", 0, 0, 0], ["In", "3b", 0, 0, 0.5], ["S", "6c", 0, 0, 0.2857]], "relaxed_in": "r²SCAN", "starting_structure": "a calculated one from the Alexandria database"}, "ground_state": {"method": "r²SCAN", "program": "dft", "energy_above_hull_meV_per_atom": 66, "magnetic_order": "none"}, "notes_on_the_results": {"notes": ["In 10²¹ V/m², Vzz comes out as −3.42 (asymmetry 0.23) at Pd. That isn't given as a value, since it's what is left of large parts that cancel, on which our codes have disagreed.", "By Löwdin's projections, In1's p orbital along the axis of Vzz holds 0.78 electrons, and the two across it 0.47 each on average; In2's p orbital along the axis of Vzz holds 0.41 electrons, and the two across it 0.63 each on average. These counts move charge from anions to cations, so they compare only between sites with like neighbours, and to about 0.03 electron. In our tests such counts followed large changes of a gradient, but not always those of about 10%.", "At S, a coarser mesh of k-points may change the gradient by up to a quarter, or by 0.04 × 10²¹ V/m² where it is small."]}, "run_times": {"this_property": ["r²SCAN single point with electric field gradients (7 atoms, 15×15×15 k-mesh): 14 s on 16 vCPUs (AMD EPYC).", "r²SCAN single point with electric field gradients (7 atoms, 11×11×11 k-mesh): 18 s on 4 vCPUs (AMD EPYC).", "r²SCAN single point (7 atoms, 9×9×9 k-mesh): 18 s on 4 vCPUs (AMD EPYC).", "Together these used 6.1 vCPU-minutes."]}}